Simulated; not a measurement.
{"formula": "AgCu2NbSe4", "space_group": "P-42m", "property": "point defect", "of": {"defect": "Se vacancy"}, "method": {"name": "r²SCAN+rVV10 supercell at one k-point, searched from several starting structures in PBEsol, corrected for its size, and set against HSE06's band edges", "program": "VASP 6.6.1, with our DFT code for the band edges and the permittivity, our DFT code for the search for higher spins, and pydefect 0.10.1 for the correction", "known_error": "Seven anion vacancies' levels were 0.6 eV from measured ones on average; formation energies were 0.5 eV off for Schottky and Frenkel pairs, nearly all in halides, and a like calculation of neutral oxygen vacancies was 0.8 eV off."}, "notes": ["Charges from +2 to −2 were calculated, in a supercell of 48 atoms whose images lie 10.0 Å apart. There, at one mean-value k-point, away from Γ, VASP relaxed twelve defect structures with PBEsol, and then, with r²SCAN+rVV10, the best at each charge that the defect held. A relaxation stops, often at its first step in the second functional, once it is predicted to gain under 4 meV more in the first or 8 meV in the second, and that gain is counted. One that runs out of steps may have up to 50 meV left. The size correction (after Kumagai and Oba) uses a static permittivity of 6.4 to 7.2 by axis.", "The remaining notes are on the crystal's structure and ground state.", "r²SCAN+rVV10 puts Cu's and Ag's filled d levels too high, so such a compound's gap is typically 0.6 to 1.1 eV too narrow, and can close."], "caution": "Some of these results are doubtful; see the notes after them.", "values": {"host_band_gap_eV": 2.02, "stable_charges": [1, 0, -1], "further_charges_may_be_stable": true, "transition_levels": [{"charges": "+1/0", "above_valence_band_eV": 0.31, "below_conduction_band_eV": 1.71}, {"charges": "0/-1", "above_valence_band_eV": 1.75, "below_conduction_band_eV": 0.27}], "formation_energy_with_fermi_level_at_valence_band_top_eV": {"+1": 2.88, "0": 3.19, "-1": 4.95, "-2": 7.36}, "formation_energy_with_fermi_level_in_mid_gap_eV": 3.19, "growth_for_these_energies": {"favours_the_defect": "most", "chemical_potentials_from_elements_at_0_K_eV": {"Se": -0.25}, "in_equilibrium_with": ["solid Ag₂Se from the Materials Project", "solid NbSe₂ from the Materials Project", "solid Cu₃NbSe₄ from the Materials Project"]}, "opposite_growth": {"chemical_potentials_from_elements_at_0_K_eV": {"Se": -0.1}, "in_equilibrium_with": ["solid Ag₂Se from the Materials Project", "solid NbSe₃ from the Materials Project", "solid Cu₃NbSe₄ from the Materials Project"], "adds_to_formation_energy_eV": 0.15}, "unpaired_electrons": {"+1": 1, "0": 0, "-1": 1}, "capture_of_a_carrier": {"charge_before": 1, "captures": "electron", "zero_phonon_line_eV": 1.71, "relaxation_energy_eV": 0.66, "mean_phonon_energy_meV": 7, "huang_rhys_factor": 90.7, "classical_barrier_to_nonradiative_capture_eV": 0.42, "emission_peak_if_radiative_eV": 1.05, "emission_width_at_300_K_eV": 0.44}}, "structure": {"cell": {"a": 5.649, "c": 6.034}, "sites": [["Ag", "1a", 0, 0, 0], ["Cu", "2f", 0.5, 0, 0.5], ["Nb", "1c", 0, 0, 0.5], ["Se", "4n", 0.2566, 0.2566, 0.274]], "relaxed_in": "r²SCAN+rVV10", "starting_structure": "a calculated one, made by putting other elements into a structure from the Materials Project or the Crystallography Open Database and relaxing it with the learned potential PET-OMat"}, "ground_state": {"method": "r²SCAN+rVV10", "program": "our DFT code", "energy_above_hull_meV_per_atom": 0, "magnetic_order": "none"}, "notes_on_the_results": {"notes": ["Aligned by the mean electrostatic potential, HSE06's valence-band top lies 0.42 eV below r²SCAN+rVV10's, and its conduction-band bottom 0.21 eV above r²SCAN+rVV10's, whose gap is 1.40 eV with the supercell's settings. Unless it is said below, a deep level stays put while those edges move, so its depth changes by that edge's shift.", "At a charge of +1, with one unpaired electron and 81% of the atoms' spin on one Nb, its 2 nearest Cu (at first 2.42 Å away) move about 0.35 Å outwards, its nearest Nb (at first 2.46 Å away) moves about 0.1 Å outwards, and its nearest Ag (at first 2.63 Å away) moves about 0.15 Å outwards. At a charge of 0, one Ag atom nearby moves 1.1 Å towards the site, and then has 1 Nb at 2.78 Å, 2 Cu at 2.90 to 2.99 Å and 3 Se at 2.94 to 3.09 Å. At a charge of −1, with one unpaired electron and 47% of the atoms' spin on one Nb, one Ag atom nearby moves 1.3 Å towards the site, and then has 1 Nb at 2.76 Å, 2 Cu at 2.82 to 2.84 Å and 3 Se at 3.07 to 3.20 Å.", "Where a closed shell's last filled and first empty orbitals lay close in energy and were at least partly localised, our DFT code relaxed it in r²SCAN+rVV10 both without spin and as a triplet. For the charge of +2, where they lay 0.15 eV apart, the triplet puts a hole into the valence band, and so isn't counted as a state of the defect; its total energy is 0.18 eV lower than the closed shell's. With the true, wider gap the defect might hold such a triplet, so the spin at +2 is unsure in r²SCAN+rVV10. For the charge of −2, where they lay 0.29 eV apart, the triplet puts an electron into the conduction band, and so isn't counted as a state of the defect; its total energy is 0.23 eV higher than the closed shell's. No state with opposed spins and no net moment was sought.", "At a charge of +1 the defect can capture an electron from the conduction-band bottom, which frees 1.71 eV. The atoms then move, by 17.0 amu^½ Å in mass-weighted distance, and give 0.66 eV to phonons, so the emission peaks at 1.05 eV. By the forces that set off that motion, the phonons' mean energy is 7 meV, and so the Huang–Rhys factor is 91. That makes the band 0.16 eV wide at half its height in the cold, and 0.44 eV at 300 K. The two states' parabolas cross 0.42 eV up, which is the classical barrier to capture without light. Any error in HSE06's gap passes into these energies. Stiff modes rule the phonons' mean energy, so the Huang–Rhys factor is a lower bound. In our tests in GaN, this method's emission peaks were 0.15 to 0.9 eV too low.", "This method gives each carrier all of its band edge's move from r²SCAN to HSE06, or none of it, though a carrier may really take a part. Carriers that several atoms near the defect share are given none, which may leave the calculated state too low at a charge of +2. So the energy at a charge of +2 turns on that, and isn't settled.", "These numbers aren't settled, and are only for information. With the Fermi level at the valence-band top, the formation energy came out at 3.39 eV at a charge of +2.", "The level (+1/0) lies inside r²SCAN's own valence band, and would leave the gap if it moved with that edge to HSE06's. Only the nearest neighbours are listed, so longer bonds may be left out."]}, "run_times": {"this_property": ["Our DFT code, r²SCAN single point, 2 runs (8 atoms): 7 s (48 k-points) and 19 s (192 k-points) on 4 vCPUs (AMD EPYC).", "Our DFT code, r²SCAN single point with band energies, 2 runs (8 atoms, 48 k-points): 14 s (bands at 20 k-points) and 38 s (bands at 41 k-points) on 4 vCPUs.", "Our DFT code, HSE06 single point with band energies (8 atoms, 5×5×5 k-mesh, bands at 7 k-points): 2.3 min on 16 vCPUs (Intel Xeon).", "Our DFT code, r²SCAN single point with band energies (8 atoms, 5×5×5 k-mesh, bands at 4 k-points): 8 s on 4 vCPUs (AMD EPYC).", "Our DFT code, r²SCAN DFPT Γ-point phonons, permittivity and Born charges with their ground state (8 atoms, 5×5×5 k-mesh, further k-points of its own for the field's response): 36 s on 16 vCPUs (Intel Xeon).", "pydefect, finite-size charge corrections, 16 runs: 1 to 3 s each on 4 vCPUs (AMD EPYC), summing to 32 s.", "Our DFT code, r²SCAN+rVV10 relaxation of a supercell's atoms, to compare its spins, 4 runs (47 atoms, 1 k-point): from 2.5 min (2 steps) to 7.0 min (8 steps) on 4 vCPUs (Intel Xeon), summing to 19 min.", "Its runs, timed or not, include those on the perfect crystal, and any on an element, but not those behind its hull of competing phases."]}}